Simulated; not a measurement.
{"formula": "MgHfAgAu", "space_group": "F-43m", "property": "band gap", "method": {"name": "HSE06, without phonons or spin–orbit coupling", "program": "dft", "known_error": "In our tests HSE06 closed several narrow gaps, of up to 0.3 eV, and an optical one of 0.75 eV. A zero can also be false where the real crystal has a lower symmetry."}, "values": {"band_gap_eV": 0.0, "band_gap_with_spin_orbit_eV": null}, "structure": {"cell": {"a": 6.651}, "sites": [["Mg", "4a", 0, 0, 0], ["Hf", "4b", 0.5, 0.5, 0.5], ["Ag", "4c", 0.25, 0.25, 0.25], ["Au", "4d", 0.75, 0.75, 0.75]], "relaxed_in": "r²SCAN", "starting_structure": "a calculated one from the Alexandria database"}, "ground_state": {"method": "r²SCAN", "program": "dft", "energy_above_hull_meV_per_atom": 47, "band_gap_eV": 0.0, "band_gap_with_spin_orbit_eV": 0.0, "magnetic_order": "none"}, "notes_on_the_results": {"notes": ["HSE06 with spin–orbit coupling wasn't run, since so plain a metal would have no gap with it either."]}, "run_times": {"this_property": ["HSE06 single point with band energies (4 atoms, 6×6×6 k-mesh, bands at 3 k-points): 23 s on 16 vCPUs (AMD EPYC)."]}}